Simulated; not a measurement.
{"formula": "RbAgCO3", "space_group": "Ibca", "property": "refractive index and optical absorption", "method": {"name": "r²SCAN by independent particles, moved to HSE06's gap, without excitons, local fields, phonons or spin–orbit coupling", "program": "dft", "known_error": "In our tests on 54 crystals with direct gaps over 1.2 eV, it missed the refractive index measured below the gap by 3% on average, while Abbe numbers were about a quarter too high, and absorption near the edge was often only half the measured."}, "notes": ["The onsets share the error of HSE06's gap. In our tests on 80 compounds of Cu or Ag, HSE06 missed the measured gap by 0.35 eV on average, and was usually too narrow.", "The remaining notes are on the crystal's structure and ground state.", "r²SCAN puts Cu's and Ag's filled d levels too high, so such a compound's gap is typically 0.8 to 1.5 eV too narrow, and can close."], "structure": {"cell": {"a": 5.914, "b": 6.042, "c": 21.037}, "sites": [["Rb", "8e", 0, 0.25, 0.1797], ["Ag", "8d", 0.25, 0.1395, 0], ["C", "8e", 0, 0.25, 0.3766], ["O", "8e", 0, 0.25, 0.316], ["O", "16f", 0.1368, 0.1178, 0.9061]], "relaxed_in": "r²SCAN", "starting_structure": "a guess, made by putting other elements into another crystal's structure, and relaxing or resizing it with learned potentials"}, "values": {"refractive_index_at_long_wavelengths": 1.78, "electronic_permittivity": 3.17, "refractive_index_at_589_nm": 1.82, "refractive_index_at_589_nm_by_polarisation": {"along a": 1.79, "along b": 1.81, "along c": 1.86}, "birefringence_at_long_wavelengths": 0.071, "birefringence_at_589_nm": 0.072, "abbe_number": 27, "onset_of_direct_absorption_at_1_per_μm_eV": 4.8, "onset_above_band_gap_eV": 0.92, "onset_of_direct_absorption_at_10_per_μm_eV": 4.97, "direct_absorption_at_589_nm_per_μm": 0, "efficiency_of_an_ideal_solar_cell_0.5_μm_thick_by_direct_absorption_percent": 0.0}, "ground_state": {"method": "r²SCAN", "program": "dft", "energy_above_hull_meV_per_atom": 0, "magnetic_order": "none"}, "notes_on_the_results": {"notes": ["Every transition is moved up by 1.13 eV, which makes the least direct gap 3.88 eV, as in HSE06. That is also its band gap, to within 0.02 eV.", "The transition across r²SCAN's least direct gap, at Γ, is forbidden or nearly so: its Kane energy 2|p|²/m is under 0.01 eV. The first transition at that point whose mean Kane energy is 1 eV or more lies 1.36 eV higher.", "Direct absorption that is under 1 per μm, but can still matter in a thick piece, begins at the least direct gap of 3.88 eV.", "Some polarisation reaches 1 per μm at 4.64 eV, and at 4.83 eV all of them do, a spread of 0.19 eV. By axis, it is first reached at 4.83 eV along a, 4.74 eV along b and 4.64 eV along c.", "Up to 11 eV, the mean ε₂, smoothed by 0.1 eV, has peaks of 4.2 at 5.2 eV, 3.0 at 6.1 eV, 3.3 at 8.5 eV and 1.5 at 10.3 eV."]}, "run_times": {"this_property": ["HSE06 single point with band energies (24 atoms, 32 k-points, bands at 3 k-points): 43 s on 16 vCPUs (Intel Xeon).", "r²SCAN single point with independent-particle optics (24 atoms, 48 k-points, 24-point k-mesh for the optics, 178 bands, k·p interpolation between the k-points): 74 s on 4 vCPUs (Intel Xeon).", "r²SCAN single point with independent-particle optics (24 atoms, 48 k-points, 1 k-point for the optics, 40 empty bands): 27 s on 4 vCPUs (Intel Xeon).", "Together these used 18 vCPU-minutes."]}}